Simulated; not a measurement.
{"material": "SrTiO₃/K₀.₅Ag₀.₅Nb₀.₅Sb₀.₅O₃ on SrTiO₃(001)", "family": "junctions of perovskite oxides", "design": {"substrate": "SrTiO3", "face": "001", "first": "SrTiO3", "second": "K0.5Ag0.5Nb0.5Sb0.5O3"}, "junction": "SrTiO₃/K₀.₅Ag₀.₅Nb₀.₅Sb₀.₅O₃ on SrTiO₃(001)", "structure": "perovskite", "substrate": "SrTiO₃", "face": "(001)", "method": {"program": "dft", "version": "0.2.0 for most permittivities and relaxations of superlattices", "settings": "PAW at 520 eV. Each layer is relaxed in r²SCAN as a strained bulk crystal. Its band edges are those of a dielectric-dependent hybrid, which is PBE0 with its share of exact exchange set once to the inverse of the layer's electronic permittivity in r²SCAN. r²SCAN adds the shifts from a finer k-mesh and from spin–orbit coupling. The potentials at the atoms of an r²SCAN superlattice line up the two layers, whose middles are held while the interfaces relax, and the barriers are the mean of its two interfaces'."}, "check_against_measurements": {"summary": "The barrier for holes was compared with five measured junctions (Schafranek et al., 2011; Treske et al., 2015; Baniecki et al., 2017; Kim et al., 2019; Hoffmann et al., 2026), which are too few for a verdict. Two of the five are photoemission values that their authors think 0.3 and 0.4 eV too small, and two more junctions were left out since laboratories disagree. Its mean error was 0.58 eV in a value, more than the measured values' mean size of 0.34 eV, and 0.43 eV in a change between two junctions, which beats predicting no change (0.73 eV) only through one of the five. Two barriers calculated as 1.1 eV were measured as 0.16 and 0.30 eV, and one calculated as −0.54 eV as 0.15 eV. HSE06, which hadn't been chosen beforehand, did better on the same five, with 0.37 eV in a value and 0.16 eV in a change. The barrier for electrons did worse than predicting no change, with a mean error of 1.2 eV on six junctions, whose values were derived from valence offsets and gaps, or from tunnelling fits that their authors call underestimates (Kim et al., 2017 and 2019; Cho et al., 2021). Alloys and the gaps are unchecked.", "properties": {"barrier for holes": {"bar": "missed, with too few cases, an error in a change of 0.43 eV, against a bar of 0.35 and 0.73 for predicting no change, and an error in a value of 0.58 eV, against a bar of 0.17", "least_change_taken_as_resolved": "0.75 eV"}}, "failed": {"barrier for electrons": "an error in a change of 0.83 eV, against a bar of 0.13 and 0.27 for predicting no change"}}, "warnings": "An alloy is one small ordered cell, the interfaces are undoped, and the atoms don't vibrate. Whether a layer could be grown, or would relax its strain, separate or take another structure, is untested. Each bulk layer keeps a centre of inversion, so a ferroelectric is calculated unpolarised. The superlattice's free planes can polarise. In five junctions with a titanate, barring their moves in the plane changed the r²SCAN line-up by up to 0.05 eV. Relaxed in the DFT code's r²SCAN, eleven alloys' lattice constants lay from 0.1% below to 0.8% above the interpolated ones, so an alloy's strains can be out by that much. Two B cations in equal amounts are in rock-salt order, whose gap may be far from a random alloy's. The layers share an AO plane at one interface and a BO₂ plane at the other, and the barriers are the mean of the two. Those planes leave no charge even where the cations' valences differ, so any electron gas is left out.", "definitions": "The barrier for electrons is the second layer's conduction edge less the first's, and that for holes is the first's valence edge less the second's. Of the four methods, the last is the result, and the only one that the check against measurements speaks of. The substrate only sets the lattice in the plane. Strain is positive under tension, against a lattice that in an alloy is interpolated linearly between calculated ones.", "barriers_from_the_first_layer_into_the_second_eV": {"r²SCAN": {"electrons": 0.432, "holes": -0.093}, "HSE06": {"electrons": 0.289, "holes": 0.107}, "dielectric-dependent hybrid": {"electrons": 0.403, "holes": 0.231}, "that hybrid with spin–orbit coupling": {"electrons": 0.415, "holes": 0.186}}, "calculated_alignment": "straddling (type I)", "layers": [{"material": "SrTiO₃", "is_an_ordered_model_of_an_alloy": false, "strains_along_the_cell_vectors_in_the_plane_percent": [0.0, 0.0], "principal_strains_in_the_plane_percent": [0.0, 0.0], "strain_along_the_growth_percent": -0.07, "mean_bonds_A": {"Ti–O": 1.955}, "mean_B_O_B_angles_degrees": {"in the plane": 174.8, "across the plane": 172.7}, "electronic_permittivity_r2scan": 5.65, "share_of_exact_exchange": 0.177, "orbitals_of_the_edges_r2scan": {"valence": {"O 2p": 0.995, "Ti 3d": 0.005}, "conduction": {"Ti 3d": 1.0}}, "gap_eV": {"r²SCAN": 2.306, "HSE06": 3.384, "dielectric-dependent hybrid": 3.457, "that hybrid with spin–orbit coupling": 3.447}, "structure_before_relaxing_A": {"symbols": ["O", "O", "O", "O", "O", "O", "O", "O", "O", "O", "O", "O", "Ti", "Ti", "Ti", "Ti", "Sr", "Sr", "Sr", "Sr"], "cell": [[5.524, 0.0, 0.0], [0.0, 5.524, 0.0], [0.0, 0.0, 7.812]], "positions": [[1.2429, 1.5191, -0.195303], [4.0049, 1.2429, 0.195303], [1.5191, 4.2811, -0.195303], [4.2811, 4.0049, 0.195303], [0.276196, 0.0, 1.953], [2.485804, 2.762, 1.953], [1.2429, 1.5191, 4.101303], [4.0049, 1.2429, 3.710697], [1.5191, 4.2811, 4.101303], [4.2811, 4.0049, 3.710697], [-0.276196, 0.0, 5.859], [3.038196, 2.762, 5.859], [0.0, 0.0, 0.0], [2.762, 2.762, 0.0], [0.0, 0.0, 3.906], [2.762, 2.762, 3.906], [2.762, 0.0, 1.953], [0.0, 2.762, 1.953], [2.762, 0.0, 5.859], [0.0, 2.762, 5.859]]}, "structure_after_relaxing_A": {"symbols": ["O", "O", "O", "O", "O", "O", "O", "O", "O", "O", "O", "O", "Ti", "Ti", "Ti", "Ti", "Sr", "Sr", "Sr", "Sr"], "cell": [[5.524, 0.0, 0.0], [0.0, 5.524, 0.0], [0.0, 0.0, 7.806598]], "positions": [[1.380011, 1.382032, 7.718395], [4.142011, 1.379968, 0.088204], [1.381989, 4.144032, 7.718395], [4.143989, 4.141968, 0.088204], [0.123908, 0.000296, 1.95165], [2.638092, 2.762296, 1.95165], [1.380011, 1.382032, 3.991503], [4.142011, 1.379968, 3.815095], [1.381989, 4.144032, 3.991503], [4.143989, 4.141968, 3.815095], [5.400092, -0.000296, 5.854949], [2.885908, 2.761704, 5.854949], [0.0, -0.0, -0.0], [2.762, 2.762, -0.0], [0.0, -0.0, 3.903299], [2.762, 2.762, 3.903299], [2.764419, -0.000317, 1.95165], [-0.002419, 2.761683, 1.95165], [2.759581, 0.000317, 5.854949], [0.002419, 2.762317, 5.854949]]}}, {"material": "K₀.₅Ag₀.₅Nb₀.₅Sb₀.₅O₃", "is_an_ordered_model_of_an_alloy": true, "strains_along_the_cell_vectors_in_the_plane_percent": [-1.07, -1.07], "principal_strains_in_the_plane_percent": [-1.07, -1.07], "strain_along_the_growth_percent": 0.71, "mean_bonds_A": {"Nb–O": 1.977, "Sb–O": 1.972}, "mean_B_O_B_angles_degrees": {"in the plane": 168.4, "across the plane": 169.5}, "electronic_permittivity_r2scan": 4.88, "share_of_exact_exchange": 0.205, "orbitals_of_the_edges_r2scan": {"valence": {"O 2p": 0.439, "Ag 4d": 0.558}, "conduction": {"O 2s": 0.181, "O 2p": 0.125, "Nb 4d": 0.396, "Sb 5s": 0.291}}, "gap_eV": {"r²SCAN": 2.644, "HSE06": 3.781, "dielectric-dependent hybrid": 4.092, "that hybrid with spin–orbit coupling": 4.047}, "structure_before_relaxing_A": {"symbols": ["O", "O", "O", "O", "O", "O", "O", "O", "O", "O", "O", "O", "Nb", "Sb", "Sb", "Nb", "K", "Ag", "K", "Ag"], "cell": [[5.524, 0.0, 0.0], [0.0, 5.524, 0.0], [0.0, 0.0, 7.947347]], "positions": [[1.2429, 1.5191, -0.198708], [4.0049, 1.2429, 0.198708], [1.5191, 4.2811, -0.198708], [4.2811, 4.0049, 0.198708], [0.276166, 0.0, 1.986837], [2.485834, 2.762, 1.986837], [1.2429, 1.5191, 4.172382], [4.0049, 1.2429, 3.774966], [1.5191, 4.2811, 4.172382], [4.2811, 4.0049, 3.774966], [-0.276166, 0.0, 5.96051], [3.038166, 2.762, 5.96051], [0.0, 0.0, 0.0], [2.762, 2.762, 0.0], [0.0, 0.0, 3.973674], [2.762, 2.762, 3.973674], [2.762, 0.0, 1.986837], [0.0, 2.762, 1.986837], [2.762, 0.0, 5.96051], [0.0, 2.762, 5.96051]]}, "structure_after_relaxing_A": {"symbols": ["O", "O", "O", "O", "O", "O", "O", "O", "O", "O", "O", "O", "Nb", "Sb", "Sb", "Nb", "K", "Ag", "K", "Ag"], "cell": [[5.524, 0.0, 0.0], [0.0, 5.524, 0.0], [-0.00081, -0.001012, 7.951964]], "positions": [[1.27332, 1.493542, 7.764522], [4.033566, 1.272394, -0.000751], [1.489624, 4.250594, 7.952715], [4.24987, 4.029446, 0.187442], [0.094324, 0.156627, 1.991504], [2.604756, 2.667359, 1.984563], [1.267035, 1.48737, 4.163334], [4.034026, 1.27108, 3.975076], [1.489164, 4.251908, 3.976888], [4.256155, 4.035619, 3.78863], [5.428866, -0.157639, 5.96046], [2.918434, 2.85563, 5.967401], [-0.0, -0.0, 0.0], [2.762, 2.762, 0.0], [-0.000405, -0.000506, 3.975982], [2.761595, 2.761494, 3.975982], [2.780803, -0.019243, 1.988053], [0.013779, 2.747723, 1.988208], [2.742387, 0.018231, 5.963911], [-0.014589, 2.775266, 5.963756]]}}], "superlattice": {"thicknesses_A": {"K₀.₅Ag₀.₅Nb₀.₅Sb₀.₅O₃": 21.9, "SrTiO₃": 25.4}, "atoms_held": [1, 3, 6, 8, 11, 14, 17, 20, 23, 26, 29, 31, 34, 36, 39, 42, 45, 48, 51, 53, 56, 59, 63, 66, 70, 73, 76, 79, 82, 85, 89, 92, 95, 98, 102, 105, 108, 111, 115, 118], "structure_before_relaxing_A": {"symbols": ["O", "O", "O", "O", "O", "O", "O", "O", "O", "O", "O", "O", "O", "O", "O", "O", "O", "O", "O", "O", "O", "O", "O", "O", "O", "O", "O", "O", "O", "O", "O", "O", "O", "Nb", "Nb", "Nb", "Sb", "Sb", "Sb", "Sb", "Sb", "Nb", "Nb", "Nb", "K", "K", "K", "Ag", "Ag", "Ag", "K", "K", "Ag", "Ag", "Ag", "O", "O", "O", "O", "O", "O", "O", "O", "O", "O", "O", "O", "O", "O", "O", "O", "O", "O", "O", "O", "O", "O", "O", "O", "O", "O", "O", "O", "O", "O", "O", "O", "O", "O", "O", "O", "O", "O", "O", "Ti", "Ti", "Ti", "Ti", "Ti", "Ti", "Ti", "Ti", "Ti", "Ti", "Ti", "Ti", "Ti", "Sr", "Sr", "Sr", "Sr", "Sr", "Sr", "Sr", "Sr", "Sr", "Sr", "Sr", "Sr", "Sr"], "cell": [[5.524, 0.0, 0.0], [0.0, 5.524, 0.0], [-0.002228, -0.002783, 47.239344]], "positions": [[1.271902, 1.491771, 47.051903], [1.27332, 1.493542, 7.764522], [1.27251, 1.49253, 15.716486], [4.032756, 1.271382, 7.951213], [4.031946, 1.27037, 15.903177], [1.490434, 4.251606, 0.000751], [1.489624, 4.250594, 7.952715], [1.488814, 4.249582, 15.904679], [4.24906, 4.028434, 8.139406], [4.24825, 4.027422, 16.09137], [0.094324, 0.156627, 1.991504], [0.093514, 0.155615, 9.943468], [0.092704, 0.154603, 17.895432], [2.604756, 2.667359, 1.984563], [2.603946, 2.666347, 9.936527], [2.603136, 2.665335, 17.888491], [1.267035, 1.48737, 4.163334], [1.266225, 1.486358, 12.115298], [1.265415, 1.485346, 20.067262], [4.034026, 1.27108, 3.975076], [4.033216, 1.270068, 11.92704], [4.032406, 1.269056, 19.879004], [1.489164, 4.251908, 3.976888], [1.488354, 4.250896, 11.928852], [1.487544, 4.249884, 19.880816], [4.256155, 4.035619, 3.78863], [4.255345, 4.034607, 11.740594], [4.254535, 4.033595, 19.692558], [5.428866, 5.366361, 5.96046], [5.428056, 5.365349, 13.912424], [2.918434, 2.85563, 5.967401], [2.917624, 2.854618, 13.919365], [2.916814, 2.853606, 21.871329], [0.0, -0.0, -0.0], [5.52319, 5.522988, 7.951964], [5.52238, 5.521976, 15.903928], [2.76119, 2.760988, 7.951964], [2.76038, 2.759976, 15.903928], [5.523595, 5.523494, 3.975982], [5.522785, 5.522482, 11.927946], [5.521975, 5.52147, 19.87991], [2.761595, 2.761494, 3.975982], [2.760785, 2.760482, 11.927946], [2.759975, 2.75947, 19.87991], [2.780803, 5.504757, 1.988053], [2.779993, 5.503745, 9.940017], [2.779183, 5.502733, 17.891981], [0.013779, 2.747723, 1.988208], [0.012969, 2.746711, 9.940172], [0.012159, 2.745699, 17.892136], [2.742387, 0.018231, 5.963911], [2.741577, 0.017219, 13.915875], [5.509411, 2.775266, 5.963756], [5.508601, 2.774254, 13.91572], [5.507791, 2.773242, 21.867684], [1.377784, 1.379249, 23.731347], [1.377784, 1.379249, 31.537945], [1.377783, 1.379249, 39.344543], [4.139783, 1.377185, 23.907754], [4.139784, 1.377185, 31.714352], [4.139783, 1.377185, 39.52095], [4.142011, 1.379968, 0.088204], [1.379761, 4.141249, 23.731347], [1.379761, 4.141249, 31.537945], [1.379761, 4.141249, 39.344543], [4.141761, 4.139185, 23.907754], [4.141762, 4.139185, 31.714352], [4.141761, 4.139185, 39.52095], [4.143989, 4.141968, 0.088204], [0.121681, 5.521513, 25.7712], [0.121681, 5.521513, 33.577798], [0.121681, 5.521513, 41.384396], [2.635864, 2.759513, 25.7712], [2.635864, 2.759513, 33.577798], [2.635864, 2.759513, 41.384396], [1.377784, 1.379249, 27.811053], [1.377784, 1.379249, 35.617651], [1.377784, 1.379249, 43.424249], [4.139784, 1.377185, 27.634645], [4.139784, 1.377185, 35.441243], [4.139784, 1.377185, 43.247841], [1.379761, 4.141249, 27.811053], [1.379761, 4.141249, 35.617651], [1.379761, 4.141249, 43.424249], [4.141762, 4.139185, 27.634645], [4.141762, 4.139185, 35.441243], [4.141762, 4.139185, 43.247841], [5.397864, 5.520921, 21.867901], [5.397864, 5.520921, 29.674499], [5.397864, 5.520921, 37.481097], [5.397864, 5.520921, 45.287695], [2.88368, 2.758921, 29.674499], [2.88368, 2.758921, 37.481097], [2.88368, 2.758921, 45.287695], [5.521773, 5.521217, 23.81955], [5.521773, 5.521217, 31.626148], [5.521773, 5.521217, 39.432746], [2.759772, 2.759217, 23.81955], [2.759772, 2.759217, 31.626148], [2.759772, 2.759217, 39.432746], [2.762, 2.762, -0.0], [5.521772, 5.521217, 27.722849], [5.521773, 5.521217, 35.529447], [5.521772, 5.521217, 43.336045], [2.759772, 2.759217, 27.722849], [2.759772, 2.759217, 35.529447], [2.759772, 2.759217, 43.336045], [2.762191, 5.5209, 25.7712], [2.762191, 5.5209, 33.577798], [2.762191, 5.5209, 41.384396], [5.519354, 2.7589, 25.7712], [5.519354, 2.7589, 33.577798], [5.519354, 2.7589, 41.384396], [2.757353, 5.521534, 21.867901], [2.757353, 5.521534, 29.674499], [2.757353, 5.521534, 37.481097], [2.757353, -0.002466, 45.287695], [0.000192, 2.759534, 29.674499], [0.000192, 2.759534, 37.481097], [0.000192, 2.759534, 45.287695]]}, "structure_after_relaxing_A": {"symbols": ["O", "O", "O", "O", "O", "O", "O", "O", "O", "O", "O", "O", "O", "O", "O", "O", "O", "O", "O", "O", "O", "O", "O", "O", "O", "O", "O", "O", "O", "O", "O", "O", "O", "Nb", "Nb", "Nb", "Sb", "Sb", "Sb", "Sb", "Sb", "Nb", "Nb", "Nb", "K", "K", "K", "Ag", "Ag", "Ag", "K", "K", "Ag", "Ag", "Ag", "O", "O", "O", "O", "O", "O", "O", "O", "O", "O", "O", "O", "O", "O", "O", "O", "O", "O", "O", "O", "O", "O", "O", "O", "O", "O", "O", "O", "O", "O", "O", "O", "O", "O", "O", "O", "O", "O", "O", "Ti", "Ti", "Ti", "Ti", "Ti", "Ti", "Ti", "Ti", "Ti", "Ti", "Ti", "Ti", "Ti", "Sr", "Sr", "Sr", "Sr", "Sr", "Sr", "Sr", "Sr", "Sr", "Sr", "Sr", "Sr", "Sr"], "cell": [[5.524, 0.0, 0.0], [0.0, 5.524, 0.0], [-0.002228, -0.002783, 47.239344]], "positions": [[1.366499, 1.406138, 47.033047], [1.27332, 1.493542, 7.764522], [1.273552, 1.48868, 15.699909], [4.032756, 1.271382, 7.951213], [4.037085, 1.273611, 15.902844], [1.45368, 4.178978, -0.10794], [1.489624, 4.250594, 7.952715], [1.483726, 4.248892, 15.901002], [4.24906, 4.028434, 8.139406], [4.246212, 4.033032, 16.094038], [0.096886, 0.148701, 2.010181], [0.093514, 0.155615, 9.943468], [0.107473, 0.181368, 17.905521], [2.616969, 2.680921, 1.981079], [2.603946, 2.666347, 9.936527], [2.573187, 2.654841, 17.882884], [1.248108, 1.504015, 4.162613], [1.266225, 1.486358, 12.115298], [1.234724, 1.518865, 20.139014], [4.016099, 1.252053, 3.963077], [4.033216, 1.270068, 11.92704], [3.942663, 1.151903, 19.93302], [1.505525, 4.267893, 3.969325], [1.488354, 4.250896, 11.928852], [1.598759, 4.345786, 19.93833], [4.27639, 4.016863, 3.775766], [4.255345, 4.034607, 11.740594], [4.344464, 3.944004, 19.631003], [5.425512, 5.362004, 5.963131], [5.428056, 5.365349, 13.912424], [2.92241, 2.855529, 5.971272], [2.917624, 2.854618, 13.919365], [2.93328, 2.880693, 21.824922], [0.000248, -0.005391, 0.05154], [5.52319, 5.522988, 7.951964], [5.524182, 5.522542, 15.897042], [2.76119, 2.760988, 7.951964], [2.759377, 2.758802, 15.907235], [5.522406, 5.521414, 3.992175], [5.522785, 5.522482, 11.927946], [5.53151, 5.511457, 19.879313], [2.760956, 2.760164, 3.965069], [2.760785, 2.760482, 11.927946], [2.780297, 2.757909, 19.899246], [2.785741, 5.49824, 1.947418], [2.779993, 5.503745, 9.940017], [2.790571, 5.493016, 17.873894], [0.017672, 2.760805, 1.939042], [0.012969, 2.746711, 9.940172], [0.033864, 2.732172, 17.88461], [2.739508, 0.020212, 5.965765], [2.741577, 0.017219, 13.915875], [5.503588, 2.771488, 5.965352], [5.508601, 2.774254, 13.91572], [5.519458, 2.763072, 22.031375], [1.358079, 1.404734, 23.691995], [1.377784, 1.379249, 31.537945], [1.369821, 1.383369, 39.328292], [4.091237, 1.343038, 23.87941], [4.139784, 1.377185, 31.714352], [4.13599, 1.368555, 39.503485], [4.089952, 1.325368, -0.071244], [1.424548, 4.193043, 23.848306], [1.379761, 4.141249, 31.537945], [1.384327, 4.14915, 39.357131], [4.128839, 4.152415, 24.007837], [4.141762, 4.139185, 31.714352], [4.150199, 4.135223, 39.528754], [4.217288, 4.051264, 0.089719], [0.113053, 5.595862, 25.765306], [0.121681, 5.521513, 33.577798], [0.119127, 5.558738, 41.381301], [2.640992, 2.687629, 25.773765], [2.635864, 2.759513, 33.577798], [2.642824, 2.721124, 41.374838], [1.393346, 1.366307, 27.842958], [1.377784, 1.379249, 35.617651], [1.396424, 1.355115, 43.447121], [4.155647, 1.393344, 27.67217], [4.139784, 1.377185, 35.441243], [4.164336, 1.393879, 43.282794], [1.368804, 4.130195, 27.775803], [1.379761, 4.141249, 35.617651], [1.357462, 4.122083, 43.3691], [4.131213, 4.152494, 27.609014], [4.141762, 4.139185, 35.441243], [4.125371, 4.161371, 43.205318], [5.382775, 5.331882, 21.836793], [5.400354, 5.500653, 29.673726], [5.397864, 5.520921, 37.481097], [5.407556, 5.442478, 45.285785], [2.880967, 2.782263, 29.67457], [2.88368, 2.758921, 37.481097], [2.876224, 2.830762, 45.269978], [5.515247, 5.520183, 23.823433], [5.521773, 5.521217, 31.626148], [5.520936, 5.525812, 39.414215], [2.760559, 2.775792, 23.848733], [2.759772, 2.759217, 31.626148], [2.760286, 2.756336, 39.444293], [2.751989, 2.745148, 0.068757], [5.518149, 5.527658, 27.720807], [5.521773, 5.521217, 35.529447], [5.5247, 5.516333, 43.294193], [2.758954, 2.75534, 27.72848], [2.759772, 2.759217, 35.529447], [2.760695, 2.761502, 43.365054], [2.755518, 5.527605, 25.786026], [2.762191, 5.5209, 33.577798], [2.761437, 5.523014, 41.374083], [5.520495, 2.759427, 25.741112], [5.519354, 2.7589, 33.577798], [5.521004, 2.759791, 41.376955], [2.743222, 5.542111, 21.99859], [2.757713, 5.517602, 29.674707], [2.757353, 5.521534, 37.481097], [2.762993, -0.00804, 45.247042], [0.000257, 2.761144, 29.668594], [0.000192, 2.759534, 37.481097], [-0.007503, 2.759189, 45.264004]]}}, "run_times": ["r²SCAN relaxation of a strained layer in the DFT code, 2 runs (20 atoms): 23 to 38 s each on 16 vCPUs (AMD EPYC).", "r²SCAN bands and permittivity of a strained layer in the DFT code (20 atoms): 263 s on 16 vCPUs (AMD EPYC).", "r²SCAN, HSE06, dielectric-dependent hybrid and spin–orbit levels of a strained layer in the DFT code, 2 runs (20 atoms): 81 to 207 s each on 16 vCPUs (AMD EPYC).", "r²SCAN relaxation of a strained layer in the DFT code, 2 runs (20 atoms): 38 to 53 s each on 16 vCPUs (AMD EPYC).", "r²SCAN bands and permittivity of a strained layer in the DFT code (20 atoms): 117 s on 16 vCPUs (AMD EPYC).", "r²SCAN relaxation of the superlattice (120 atoms): 847 s on 16 vCPUs (Intel Xeon)."]}